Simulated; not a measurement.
{"formula": "PbMn(SO4)2", "space_group": "P4_32_12", "property": "phonon spectrum", "method": {"name": "harmonic phonons by finite displacements in r²SCAN+U", "program": "The DFT code for the forces and phonopy 4.13 for the interpolation, with our own scripts for the force constants and sums", "known_error": "In our tests of r²SCAN on magnetic insulators, mostly with a U, the highest optical frequency at Γ, without any longitudinal shift, was typically 1% from the measured one and at worst 35% (17 crystals), and the entropy, which lacks the spins' part, up to 22% too low (4)."}, "notes": ["The force constants are from frozen waves at 6 distinct wavevectors, on a superlattice that is at least 13 Å across.", "Its magnetic state has less symmetry than its space group, as has any distortion that comes with it, which can split modes, and where it makes two kinds of one named point, the softer is listed.", "The LO–TO splitting is from Born charges and ε∞ found by perturbation theory with PBEsol+U, on the crystal as relaxed in PBEsol+U, with a U of 3.9 eV on Mn, so the longitudinal modes and the highest frequency are less sure than the rest.", "The optical frequencies at Γ are without the shift of the longitudinal modes.", "The sums over the modes are given whether or not the crystal survives to each temperature, and leave out anharmonicity, thermal expansion and the spins' part.", "An instability between the calculated wavevectors could be missed, as could a weak one to a uniform strain.", "The Debye temperature is that of a Debye spectrum with the same mean frequency, and can lie far from the usual one, which rests on the sound waves.", "The dispersion's lines are in the reciprocal axes of the conventional cell, and run from Γ up to the wave that doubles the primitive cell. A point with * is interpolated, which is least sure for the lowest branches, and can make a real mode imaginary. At ζ = 0 the longitudinal modes have their shift for that direction. The moments make some equivalent directions unlike. Each line is only one of those, and its indices don't say which. Only the lowest and the highest modes are listed, and … stands for the rest.", "The vibrations are calculated without spin–orbit coupling, which can shift them with such heavy atoms.", "The remaining notes are on the crystal's structure and ground state.", "In our tests on oxides of divalent Mn or Ni, the gap in r²SCAN with a U was mostly too narrow, by up to 1.8 eV.", "With spin–orbit coupling a gap in r²SCAN+U is usually too narrow, so it needn't be nearer the real one than the gap without.", "r²SCAN+U can choose the wrong magnetic order, or give one to a crystal that really has none."], "caution": "The crystal's structure or ground state is in some doubt; see the notes after the results.", "structure": {"cell": {"a": 6.774, "c": 13.818}, "sites": [["Pb", "4a", 0.2492, 0.2492, 0], ["Mn", "4a", 0.6659, 0.6659, 0], ["S", "8b", 0.1744, 0.7543, 0.0073], ["O", "8b", 0.0099, 0.3599, 0.4953], ["O", "8b", 0.1107, 0.1597, 0.2644], ["O", "8b", 0.115, 0.7905, 0.5767], ["O", "8b", 0.1212, 0.8295, 0.4049]], "relaxed_in": "r²SCAN+U (U = 1.7 eV on Mn)", "starting_structure": "a measured one from the Crystallography Open Database"}, "values": {"has_imaginary_modes": false, "highest_frequency_cm-1": 1216, "optical_frequencies_at_gamma_cm-1": [26, 37, 39, 40, 40, 47, 50, 50, 52, 58, 58, 58, 66, 67, 69, 69, 81, 83, 92, 92, 92, 99, 101, 106, 110, 110, 111, 115, 115, 116, 116, 118, 120, 121, 121, 133, 137, 137, 138, 141, 146, 146, 152, 152, 153, 162, 173, 173, 182, 185, 187, 189, 189, 210, 216, 216, 217, 217, 217, 223, 223, 226, 226, 226, 226, 232, 250, 250, 250, 409, 410, 410, 410, 419, 424, 424, 429, 473, 476, 476, 480, 497, 501, 501, 501, 579, 584, 584, 584, 587, 587, 588, 588, 592, 594, 596, 596, 600, 604, 604, 606, 638, 640, 640, 642, 644, 646, 646, 648, 990, 990, 990, 991, 994, 998, 998, 1000, 1056, 1057, 1061, 1061, 1072, 1077, 1077, 1092, 1097, 1097, 1102, 1102, 1106, 1107, 1116, 1116, 1126, 1128, 1131, 1131, 1139, 1172, 1187, 1187], "highest_longitudinal_frequency_at_gamma_cm-1": 1216, "frequencies_at_zone_boundary_cm-1": {"Z": [22, 22, 23, 23, 40, 40, 41, 41, 53, 53, 57, 57, 58, 58, 68, 68, 70, 70, 75, 75, 86, 86, 95, 95, 102, 102, 108, 108, 109, 109, 111, 111, 117, 117, 122, 122, 125, 125, 133, 133, 137, 137, 150, 150, 150, 150, 157, 157, 169, 169, 169, 169, 188, 188, 189, 189, 201, 201, 212, 212, 217, 217, 218, 218, 224, 224, 225, 225, 255, 255, 290, 290, 409, 409, 410, 410, 420, 420, 428, 428, 474, 474, 478, 478, 499, 499, 501, 501, 583, 583, 586, 586, 587, 587, 588, 588, 595, 595, 598, 598, 601, 601, 605, 605, 639, 639, 641, 641, 645, 645, 648, 648, 990, 990, 991, 991, 996, 996, 1000, 1000, 1058, 1058, 1060, 1060, 1074, 1074, 1084, 1084, 1096, 1096, 1102, 1102, 1117, 1117, 1118, 1118, 1125, 1125, 1137, 1137, 1177, 1177, 1195, 1195], "X": [38, 38, 42, 42, 49, 49, 52, 52, 61, 61, 68, 68, 71, 71, 80, 80, 84, 84, 89, 89, 94, 94, 100, 100, 105, 105, 110, 110, 116, 116, 116, 116, 121, 121, 126, 126, 136, 136, 142, 142, 144, 144, 154, 154, 164, 164, 171, 171, 173, 173, 178, 178, 180, 180, 189, 189, 195, 195, 207, 207, 223, 223, 230, 230, 235, 235, 237, 237, 244, 244, 252, 252, 409, 409, 414, 414, 419, 419, 427, 427, 464, 464, 477, 477, 486, 486, 491, 491, 581, 581, 585, 585, 585, 585, 591, 591, 593, 593, 595, 595, 601, 601, 601, 601, 643, 643, 644, 644, 653, 653, 660, 660, 992, 992, 994, 994, 996, 996, 997, 997, 1066, 1066, 1067, 1067, 1077, 1077, 1090, 1090, 1100, 1100, 1101, 1101, 1112, 1112, 1115, 1115, 1124, 1124, 1132, 1132, 1173, 1173, 1209, 1209], "R": [39, 39, 48, 48, 51, 51, 52, 52, 66, 66, 70, 70, 75, 75, 82, 82, 84, 84, 87, 87, 96, 96, 101, 101, 105, 105, 107, 107, 115, 115, 120, 120, 122, 122, 126, 126, 140, 140, 140, 140, 152, 152, 154, 154, 158, 158, 166, 166, 172, 172, 176, 176, 178, 178, 181, 181, 193, 193, 200, 200, 219, 219, 225, 225, 232, 232, 235, 235, 258, 258, 267, 267, 410, 410, 414, 414, 419, 419, 427, 427, 465, 465, 476, 476, 486, 486, 491, 491, 582, 582, 583, 583, 586, 586, 591, 591, 593, 593, 595, 595, 601, 601, 601, 601, 643, 643, 644, 644, 653, 653, 660, 660, 992, 992, 994, 994, 996, 996, 997, 997, 1066, 1066, 1066, 1066, 1082, 1082, 1086, 1086, 1095, 1095, 1107, 1107, 1110, 1110, 1114, 1114, 1127, 1127, 1131, 1131, 1174, 1174, 1209, 1209], "M": [42, 42, 45, 45, 55, 55, 60, 60, 66, 66, 72, 72, 81, 81, 83, 83, 85, 85, 95, 95, 97, 97, 105, 105, 112, 112, 114, 114, 116, 116, 123, 123, 126, 126, 129, 129, 138, 138, 152, 152, 152, 152, 158, 158, 159, 159, 168, 168, 174, 174, 186, 186, 191, 191, 193, 193, 207, 207, 208, 208, 209, 209, 230, 230, 239, 239, 243, 243, 252, 252, 262, 262, 410, 410, 412, 412, 422, 423, 424, 424, 466, 466, 467, 467, 471, 471, 473, 473, 581, 581, 584, 584, 584, 584, 585, 585, 590, 590, 591, 591, 604, 604, 605, 605, 645, 645, 646, 646, 662, 662, 665, 665, 991, 991, 992, 992, 998, 998, 998, 998, 1060, 1060, 1061, 1061, 1078, 1078, 1091, 1091, 1095, 1095, 1095, 1095, 1108, 1108, 1121, 1121, 1130, 1130, 1163, 1163, 1185, 1185, 1197, 1197], "A": [45, 45, 45, 45, 60, 60, 60, 60, 73, 73, 73, 73, 84, 84, 84, 84, 89, 89, 89, 89, 99, 99, 99, 99, 116, 116, 116, 116, 123, 123, 123, 123, 127, 127, 127, 127, 145, 145, 145, 145, 157, 157, 157, 157, 162, 162, 162, 162, 176, 176, 176, 176, 184, 184, 184, 184, 205, 205, 205, 205, 214, 214, 214, 214, 248, 248, 248, 248, 264, 264, 264, 264, 411, 411, 411, 411, 424, 424, 424, 424, 466, 466, 466, 466, 472, 472, 472, 472, 582, 582, 582, 582, 585, 585, 585, 585, 591, 591, 591, 591, 604, 604, 604, 604, 645, 645, 645, 645, 664, 664, 664, 664, 992, 992, 992, 992, 998, 998, 998, 998, 1060, 1060, 1060, 1060, 1082, 1082, 1082, 1082, 1099, 1099, 1099, 1099, 1108, 1108, 1108, 1108, 1151, 1151, 1151, 1151, 1191, 1191, 1191, 1191]}, "dispersion_cm-1": {"(ζ, 0, 0)": {"ζ = 0": [0, 0, 0, 26, 37, 39, 40, 41, 47, 50, 50, 52, 58, 58, 61, 67, 67, 69, "…", 1139, 1154, 1172, 1187, 1216], "ζ = 1/4*": [22, 27, 35, 43, 45, 48, 49, 52, 53, 56, 59, 62, 67, 67, 72, "…", 1138, 1164, 1174, 1196, 1215], "ζ = 1/2": [38, 38, 42, 42, 49, 49, 53, 53, 61, 61, 68, 68, 71, 71, 80, 80, 84, 84, 89, 89, 94, 94, 100, 100, 105, 105, 110, 110, "…", 1115, 1115, 1124, 1124, 1132, 1132, 1173, 1173, 1209, 1209]}, "(ζ, ζ, 0)": {"ζ = 0": [0, 0, 0, 26, 37, 39, 40, 41, 47, 50, 50, 52, 58, 58, 61, 67, 67, 69, "…", 1139, 1154, 1172, 1187, 1216], "ζ = 1/4*": [31, 37, 43, 47, 51, 53, 53, 55, 59, 59, 63, 68, 70, 73, 77, "…", 1150, 1166, 1185, 1192, 1212], "ζ = 1/2": [42, 42, 45, 45, 55, 55, 60, 60, 66, 66, 72, 72, 81, 81, 83, 83, 85, 85, 95, 95, 97, 97, "…", 1163, 1163, 1185, 1185, 1197, 1197]}, "(0, 0, ζ)": {"ζ = 0": [0, 0, 0, 26, 38, 39, 40, 40, 47, 50, 50, 53, 58, 58, 58, 67, 67, 69, 69, 81, "…", 1131, 1131, 1136, 1172, 1187, 1187, 1191], "ζ = 1/4*": [12, 12, 26, 31, 32, 40, 41, 42, 43, 52, 53, 56, 59, 59, 62, 67, "…", 1137, 1174, 1181, 1193, 1193], "ζ = 1/2": [22, 22, 23, 23, 39, 39, 41, 41, 53, 53, 57, 57, 58, 58, 67, 67, 70, 70, 75, 75, 86, 86, 95, 95, 102, 102, 108, 108, 109, 109, "…", 1118, 1118, 1125, 1125, 1137, 1137, 1177, 1177, 1195, 1195]}}, "density_of_states": {"bin_width_cm-1": 100, "percent_of_modes": [16, 24, 10, 0, 11, 9, 8, 0, 0, 6, 7, 9, 1]}, "mean_frequency_cm-1": 462, "mean_frequency_by_element_cm-1": {"Pb": 68, "Mn": 172, "S": 677, "O": 493}, "debye_temperature_of_the_mean_frequency_K": 885, "widest_gap_cm-1": 325, "branch_groups": [{"branches": 72, "range_cm-1": [0, 301], "kinetic_energy_percent": {"O": 56, "Pb": 17, "Mn": 17, "S": 11}}, {"branches": 8, "range_cm-1": [409, 429], "kinetic_energy_percent": {"O": 100}}, {"branches": 8, "range_cm-1": [464, 502], "kinetic_energy_percent": {"O": 98}}, {"branches": 16, "range_cm-1": [579, 606], "kinetic_energy_percent": {"O": 77, "S": 23}}, {"branches": 8, "range_cm-1": [638, 665], "kinetic_energy_percent": {"O": 77, "S": 22}}, {"branches": 8, "range_cm-1": [990, 1000], "kinetic_energy_percent": {"O": 99}}, {"branches": 24, "range_cm-1": [1056, 1216], "kinetic_energy_percent": {"O": 56, "S": 44}}], "zero_point_energy_meV_per_atom": 85.8, "vibrational_free_energy_meV_per_atom": {"50 K": 85, "100 K": 83, "200 K": 70, "298 K": 52, "600 K": -39, "1000 K": -210}, "vibrational_entropy_J_per_K_mol_atoms": {"50 K": 2.8, "100 K": 7.6, "200 K": 15.5, "298 K": 21.6, "600 K": 35.1, "1000 K": 46.7}, "isochoric_heat_capacity_J_per_K_mol_atoms": {"50 K": 4.8, "100 K": 9.2, "200 K": 13.8, "298 K": 16.8, "600 K": 21.6, "1000 K": 23.5}, "isochoric_specific_heat_at_298_K_J_per_g_K": 0.443, "mean_on_site_force_constant_N_per_m": {"Pb": 81, "Mn": 115, "S": 1208, "O": 351}, "rms_displacement_along_one_axis_at_298_K_Å": {"Pb": 0.113, "Mn": 0.099, "S": 0.092, "O": 0.132}, "rms_displacement_along_one_axis_at_0_K_Å": {"Pb": 0.038, "Mn": 0.047, "S": 0.044, "O": 0.067}, "rms_displacement_by_axis_at_298_K_Å": {"Pb": {"c": 0.11, "perpendicular to c": 0.115}, "Mn": {"c": 0.095, "perpendicular to c": 0.101}, "S": {"c": 0.092, "perpendicular to c": 0.091}, "O": {"c": 0.134, "perpendicular to c": 0.131}}}, "ground_state": {"method": "r²SCAN+U", "program": "dft", "energy_above_hull_meV_per_atom": 0, "magnetic_order": "antiferromagnetic"}, "notes_on_the_results": {"notes": ["The zone's boundary is listed only where a wave doubles the cell. The softest mode there has 66% of its kinetic energy on Pb and 19% on O, and moves the atoms mostly perpendicular to c. Pb moves furthest.", "The forces are those of its calculated antiferromagnetic order at 0 K.", "The remaining notes are on the crystal's structure and ground state.", "The ground state's band edges weren't searched for again with spin–orbit coupling, so its gap with that may be too wide."]}, "run_times": {"this_property": ["r²SCAN+U single point, 333 runs (spin-polarised): from 60 s (96 atoms, 16 k-points) to 6.6 min (192 atoms, 2×2×2 k-mesh) on 16 vCPUs (Intel Xeon), summing to 15 h.", "PBEsol+U single point, 2 runs (96 atoms, spin-polarised): 23 s (8 k-points) and 93 s (36 k-points) on 16 vCPUs (Intel Xeon).", "PBEsol+U relaxation (96 atoms, 8 k-points, spin-polarised, 5 steps): 51 s on 16 vCPUs (Intel Xeon).", "PBEsol+U single point with band energies, 3 runs (96 atoms, 36 k-points, spin-polarised): from 3.3 min (bands at 12 k-points) to 12 min (bands at 75 k-points) on 16 vCPUs (Intel Xeon), summing to 24 min.", "PBEsol+U DFPT permittivity and Born charges with their ground state (96 atoms, 8 k-points, further k-points of its own for the field's response, spin-polarised): 3.6 min on 16 vCPUs (Intel Xeon).", "phonopy, phonon spectrum and thermal properties from given force constants (48 atoms): 10 s on 4 vCPUs (AMD EPYC).", "phonopy, phonon density of states from given force constants (48 atoms): 4 s on 4 vCPUs (AMD EPYC).", "phonopy, phonon dispersion from given force constants (48 atoms): 2 s on 4 vCPUs (AMD EPYC).", "Together these used 249 vCPU-hours."]}}